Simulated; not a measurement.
{"formula": "ZnTa2O6", "space_group": "Pbcn", "property": "shifts of the vibrations at Γ with pressure", "method": {"name": "harmonic modes at Γ, from force constants by perturbation theory in r²SCAN, in cells with 2% less and more volume, with the shape and atoms relaxed", "program": "The DFT code, with our own scripts for the modes and their slopes", "known_error": "In our tests on 14 insulators without moments, half of 62 measured slopes, all under 10 cm⁻¹ per GPa, were met within 0.4, and nine in ten within 1.1."}, "notes": ["A Grüneisen parameter is −d ln ν/d ln V, and a slope is that times the frequency over the bulk modulus, both at zero pressure and 0 K.", "Under 50 cm⁻¹ neither a Grüneisen parameter nor a slope counts as a value, since a small error in the forces can change them much.", "In our tests, two codes' Grüneisen parameters differed by up to 0.15 for lines above 170 cm⁻¹, and mostly by up to 0.4 for those from 90 to 150, and none under 90 was compared. For a line near 90 cm⁻¹ that pressure softens fast, they were −5.9 and −4.4.", "Polar modes are taken at their transverse frequencies.", "The values leave out spin–orbit coupling.", "The remaining notes are on the crystal's structure and ground state.", "In a wide-gap oxide of Ti, V, Nb, Ta, Mo or W, the gap in r²SCAN is typically 0 to 15% below the measured edge of absorption, by our tests."], "values": {"highest_mode_slope_cm-1_per_GPa": 2.8, "highest_mode_gruneisen_parameter": 0.58, "least_gruneisen_parameter_of_modes_from_50_cm-1": -0.94, "modes": [{"frequency_cm-1": 32, "symmetry": "B3g", "allowed_in": "Raman", "gruneisen_parameter": null, "slope_cm-1_per_GPa": null, "kinetic_energy_and_motion": "Ta 92%"}, {"frequency_cm-1": 47, "symmetry": "B3u", "allowed_in": "infrared", "gruneisen_parameter": null, "slope_cm-1_per_GPa": null, "kinetic_energy_and_motion": "Ta 75%"}, {"frequency_cm-1": 49, "symmetry": "B1u", "allowed_in": "infrared", "gruneisen_parameter": null, "slope_cm-1_per_GPa": null, "kinetic_energy_and_motion": "Ta 54%, Zn 31%"}, {"frequency_cm-1": 49, "symmetry": "B1g", "allowed_in": "Raman", "gruneisen_parameter": null, "slope_cm-1_per_GPa": null, "kinetic_energy_and_motion": "Ta 77%"}, {"frequency_cm-1": 76, "symmetry": "B1u", "allowed_in": "infrared", "gruneisen_parameter": 1.6, "slope_cm-1_per_GPa": 0.7, "kinetic_energy_and_motion": "Ta 90%"}, {"frequency_cm-1": 76, "symmetry": "B1g", "allowed_in": "Raman", "gruneisen_parameter": 2.1, "slope_cm-1_per_GPa": 0.9, "kinetic_energy_and_motion": "Ta 85%"}, {"frequency_cm-1": 86, "symmetry": "B3u", "allowed_in": "infrared", "gruneisen_parameter": 2.5, "slope_cm-1_per_GPa": 1.2, "kinetic_energy_and_motion": "Ta 66%, Zn 26%"}, {"frequency_cm-1": 91, "symmetry": "Au", "allowed_in": "neither Raman nor infrared", "gruneisen_parameter": 2.5, "slope_cm-1_per_GPa": 1.2, "kinetic_energy_and_motion": "Ta 70%, O 16%"}, {"frequency_cm-1": 102, "symmetry": "B3g", "allowed_in": "Raman", "gruneisen_parameter": 1.7, "slope_cm-1_per_GPa": 1.0, "kinetic_energy_and_motion": "Ta 62%, Zn 35%"}, {"frequency_cm-1": 102, "symmetry": "B2g", "allowed_in": "Raman", "gruneisen_parameter": 3.5, "slope_cm-1_per_GPa": 1.9, "kinetic_energy_and_motion": "Ta 81%"}, {"frequency_cm-1": 103, "symmetry": "Ag", "allowed_in": "Raman", "gruneisen_parameter": 1.6, "slope_cm-1_per_GPa": 0.9, "kinetic_energy_and_motion": "Ta 52%, Zn 44%"}, {"frequency_cm-1": 125, "symmetry": "B2g", "allowed_in": "Raman", "gruneisen_parameter": 1.2, "slope_cm-1_per_GPa": 0.8, "kinetic_energy_and_motion": "Zn 61%, Ta 29%"}, {"frequency_cm-1": 139, "symmetry": "B1g", "allowed_in": "Raman", "gruneisen_parameter": 2.6, "slope_cm-1_per_GPa": 2.0, "kinetic_energy_and_motion": "Zn 52%, O 24%, Ta 24%"}, {"frequency_cm-1": 141, "symmetry": "B3g", "allowed_in": "Raman", "gruneisen_parameter": 1.4, "slope_cm-1_per_GPa": 1.1, "kinetic_energy_and_motion": "Zn 52%, Ta 43%"}, {"frequency_cm-1": 143, "symmetry": "Au", "allowed_in": "neither Raman nor infrared", "gruneisen_parameter": 2.4, "slope_cm-1_per_GPa": 1.9, "kinetic_energy_and_motion": "Zn 70%, Ta 28%"}, {"frequency_cm-1": 144, "symmetry": "B1u", "allowed_in": "infrared", "gruneisen_parameter": 3.7, "slope_cm-1_per_GPa": 3.0, "kinetic_energy_and_motion": "Zn 41%, O 30%, Ta 29%"}, {"frequency_cm-1": 149, "symmetry": "B3u", "allowed_in": "infrared", "gruneisen_parameter": 2.1, "slope_cm-1_per_GPa": 1.7, "kinetic_energy_and_motion": "Zn 51%, O 26%, Ta 24%"}, {"frequency_cm-1": 150, "symmetry": "B2u", "allowed_in": "infrared", "gruneisen_parameter": 4.4, "slope_cm-1_per_GPa": 3.6, "kinetic_energy_and_motion": "Zn 85%"}, {"frequency_cm-1": 153, "symmetry": "B1g", "allowed_in": "Raman", "gruneisen_parameter": 2.1, "slope_cm-1_per_GPa": 1.8, "kinetic_energy_and_motion": "Zn 59%, Ta 37%"}, {"frequency_cm-1": 154, "symmetry": "B3g", "allowed_in": "Raman", "gruneisen_parameter": -0.1, "slope_cm-1_per_GPa": -0.1, "kinetic_energy_and_motion": "O 69%, Ta 16%, Zn 15%"}, {"frequency_cm-1": 156, "symmetry": "Ag", "allowed_in": "Raman", "gruneisen_parameter": 1.3, "slope_cm-1_per_GPa": 1.1, "kinetic_energy_and_motion": "Ta 62%, Zn 25%"}, {"frequency_cm-1": 161, "symmetry": "B1u", "allowed_in": "infrared", "gruneisen_parameter": 1.2, "slope_cm-1_per_GPa": 1.1, "kinetic_energy_and_motion": "O 58%, Zn 24%, Ta 18%"}, {"frequency_cm-1": 166, "symmetry": "B3g", "allowed_in": "Raman", "gruneisen_parameter": 1.5, "slope_cm-1_per_GPa": 1.3, "kinetic_energy_and_motion": "Zn 54%, Ta 32%"}, {"frequency_cm-1": 174, "symmetry": "B3u", "allowed_in": "infrared", "gruneisen_parameter": 0.51, "slope_cm-1_per_GPa": 0.5, "kinetic_energy_and_motion": "O 60%, Zn 28%"}, {"frequency_cm-1": 174, "symmetry": "B2u", "allowed_in": "infrared", "gruneisen_parameter": 0.94, "slope_cm-1_per_GPa": 0.9, "kinetic_energy_and_motion": "Ta 83%, O 16%"}, {"frequency_cm-1": 177, "symmetry": "Au", "allowed_in": "neither Raman nor infrared", "gruneisen_parameter": 0.7, "slope_cm-1_per_GPa": 0.7, "kinetic_energy_and_motion": "Ta 76%, O 16%"}, {"frequency_cm-1": 181, "symmetry": "B1g", "allowed_in": "Raman", "gruneisen_parameter": -0.94, "slope_cm-1_per_GPa": -0.9, "kinetic_energy_and_motion": "O 64%, Ta 29%"}, {"frequency_cm-1": 186, "symmetry": "B3u", "allowed_in": "infrared", "gruneisen_parameter": -0.35, "slope_cm-1_per_GPa": -0.4, "kinetic_energy_and_motion": "Ta 53%, O 41%"}, {"frequency_cm-1": 187, "symmetry": "B1g", "allowed_in": "Raman", "gruneisen_parameter": 2.09, "slope_cm-1_per_GPa": 2.2, "kinetic_energy_and_motion": "Ta 40%, Zn 32%, O 28%"}, {"frequency_cm-1": 192, "symmetry": "B1u", "allowed_in": "infrared", "gruneisen_parameter": -0.08, "slope_cm-1_per_GPa": -0.1, "kinetic_energy_and_motion": "Zn 37%, O 33%, Ta 30%"}, {"frequency_cm-1": 205, "symmetry": "B3g", "allowed_in": "Raman", "gruneisen_parameter": 0.18, "slope_cm-1_per_GPa": 0.2, "kinetic_energy_and_motion": "O 73%, Ta 24%"}, {"frequency_cm-1": 211, "symmetry": "Ag", "allowed_in": "Raman", "gruneisen_parameter": 1.33, "slope_cm-1_per_GPa": 1.6, "kinetic_energy_and_motion": "Ta 67%, Zn 27%"}, {"frequency_cm-1": 214, "symmetry": "B3u", "allowed_in": "infrared", "gruneisen_parameter": 0.64, "slope_cm-1_per_GPa": 0.8, "kinetic_energy_and_motion": "O 48%, Zn 33%, Ta 18%"}, {"frequency_cm-1": 216, "symmetry": "B3g", "allowed_in": "Raman", "gruneisen_parameter": 0.36, "slope_cm-1_per_GPa": 0.4, "kinetic_energy_and_motion": "Ta 55%, O 32%"}, {"frequency_cm-1": 220, "symmetry": "B2g", "allowed_in": "Raman", "gruneisen_parameter": 1.73, "slope_cm-1_per_GPa": 2.1, "kinetic_energy_and_motion": "Ta 67%, Zn 28%"}, {"frequency_cm-1": 226, "symmetry": "B1u", "allowed_in": "infrared", "gruneisen_parameter": -0.16, "slope_cm-1_per_GPa": -0.2, "kinetic_energy_and_motion": "O 54%, Zn 23%, Ta 23%"}, {"frequency_cm-1": 237, "symmetry": "B1g", "allowed_in": "Raman", "gruneisen_parameter": -0.03, "slope_cm-1_per_GPa": 0.0, "kinetic_energy_and_motion": "O 80%, Ta 18%"}, {"frequency_cm-1": 253, "symmetry": "B1u", "allowed_in": "infrared", "gruneisen_parameter": 0.69, "slope_cm-1_per_GPa": 1.0, "kinetic_energy_and_motion": "O 57%, Ta 30%"}, {"frequency_cm-1": 256, "symmetry": "B2u", "allowed_in": "infrared", "gruneisen_parameter": 0.51, "slope_cm-1_per_GPa": 0.7, "kinetic_energy_and_motion": "O 81%, Ta 19%"}, {"frequency_cm-1": 257, "symmetry": "Au", "allowed_in": "neither Raman nor infrared", "gruneisen_parameter": 0.96, "slope_cm-1_per_GPa": 1.4, "kinetic_energy_and_motion": "O 90%"}, {"frequency_cm-1": 258, "symmetry": "Ag", "allowed_in": "Raman", "gruneisen_parameter": 0.95, "slope_cm-1_per_GPa": 1.4, "kinetic_energy_and_motion": "O 93%"}, {"frequency_cm-1": 260, "symmetry": "B3u", "allowed_in": "infrared", "gruneisen_parameter": 0.61, "slope_cm-1_per_GPa": 0.9, "kinetic_energy_and_motion": "O 48%, Ta 33%, Zn 20%"}, {"frequency_cm-1": 267, "symmetry": "B1g", "allowed_in": "Raman", "gruneisen_parameter": 1.15, "slope_cm-1_per_GPa": 1.7, "kinetic_energy_and_motion": "O 42%, Ta 42%, Zn 15%"}, {"frequency_cm-1": 277, "symmetry": "B3g", "allowed_in": "Raman", "gruneisen_parameter": 1.49, "slope_cm-1_per_GPa": 2.3, "kinetic_energy_and_motion": "Ta 43%, O 35%, Zn 22%"}, {"frequency_cm-1": 282, "symmetry": "B3u", "allowed_in": "infrared", "gruneisen_parameter": 0.59, "slope_cm-1_per_GPa": 0.9, "kinetic_energy_and_motion": "O 79%, Ta 17%"}, {"frequency_cm-1": 282, "symmetry": "B1u", "allowed_in": "infrared", "gruneisen_parameter": 0.73, "slope_cm-1_per_GPa": 1.1, "kinetic_energy_and_motion": "O 71%, Ta 20%"}, {"frequency_cm-1": 297, "symmetry": "B3g", "allowed_in": "Raman", "gruneisen_parameter": 0.83, "slope_cm-1_per_GPa": 1.4, "kinetic_energy_and_motion": "O 91%"}, {"frequency_cm-1": 300, "symmetry": "Ag", "allowed_in": "Raman", "gruneisen_parameter": -0.12, "slope_cm-1_per_GPa": -0.2, "kinetic_energy_and_motion": "O 97%"}, {"frequency_cm-1": 305, "symmetry": "B1g", "allowed_in": "Raman", "gruneisen_parameter": 0.83, "slope_cm-1_per_GPa": 1.4, "kinetic_energy_and_motion": "O 74%, Ta 17%"}, {"frequency_cm-1": 309, "symmetry": "B2g", "allowed_in": "Raman", "gruneisen_parameter": -0.08, "slope_cm-1_per_GPa": -0.1, "kinetic_energy_and_motion": "O 99%"}, {"frequency_cm-1": 346, "symmetry": "B2u", "allowed_in": "infrared", "gruneisen_parameter": 0.47, "slope_cm-1_per_GPa": 0.9, "kinetic_energy_and_motion": "O 98%"}, {"frequency_cm-1": 352, "symmetry": "B3u", "allowed_in": "infrared", "gruneisen_parameter": 2.0, "slope_cm-1_per_GPa": 3.9, "kinetic_energy_and_motion": "O 91%; stretches Ta–O and Zn–O"}, {"frequency_cm-1": 353, "symmetry": "B2g", "allowed_in": "Raman", "gruneisen_parameter": 0.43, "slope_cm-1_per_GPa": 0.8, "kinetic_energy_and_motion": "O 95%"}, {"frequency_cm-1": 356, "symmetry": "Au", "allowed_in": "neither Raman nor infrared", "gruneisen_parameter": 0.25, "slope_cm-1_per_GPa": 0.5, "kinetic_energy_and_motion": "O 99%"}, {"frequency_cm-1": 357, "symmetry": "B1u", "allowed_in": "infrared", "gruneisen_parameter": 0.92, "slope_cm-1_per_GPa": 1.8, "kinetic_energy_and_motion": "O 94%"}, {"frequency_cm-1": 367, "symmetry": "B1g", "allowed_in": "Raman", "gruneisen_parameter": 0.82, "slope_cm-1_per_GPa": 1.7, "kinetic_energy_and_motion": "O 85%"}, {"frequency_cm-1": 373, "symmetry": "B2u", "allowed_in": "infrared", "gruneisen_parameter": 0.27, "slope_cm-1_per_GPa": 0.6, "kinetic_energy_and_motion": "O 96%"}, {"frequency_cm-1": 375, "symmetry": "B1u", "allowed_in": "infrared", "gruneisen_parameter": 1.6, "slope_cm-1_per_GPa": 3.3, "kinetic_energy_and_motion": "O 83%, Ta 16%"}, {"frequency_cm-1": 377, "symmetry": "Au", "allowed_in": "neither Raman nor infrared", "gruneisen_parameter": 0.54, "slope_cm-1_per_GPa": 1.1, "kinetic_energy_and_motion": "O 93%"}, {"frequency_cm-1": 392, "symmetry": "Ag", "allowed_in": "Raman", "gruneisen_parameter": 1.11, "slope_cm-1_per_GPa": 2.4, "kinetic_energy_and_motion": "O 94%"}, {"frequency_cm-1": 393, "symmetry": "B2g", "allowed_in": "Raman", "gruneisen_parameter": 0.2, "slope_cm-1_per_GPa": 0.4, "kinetic_energy_and_motion": "O 97%"}, {"frequency_cm-1": 399, "symmetry": "B3u", "allowed_in": "infrared", "gruneisen_parameter": 1.19, "slope_cm-1_per_GPa": 2.6, "kinetic_energy_and_motion": "O 88%"}, {"frequency_cm-1": 400, "symmetry": "B3g", "allowed_in": "Raman", "gruneisen_parameter": 1.73, "slope_cm-1_per_GPa": 3.8, "kinetic_energy_and_motion": "O 93%; stretches Zn–O and Ta–O"}, {"frequency_cm-1": 405, "symmetry": "B1g", "allowed_in": "Raman", "gruneisen_parameter": 1.58, "slope_cm-1_per_GPa": 3.5, "kinetic_energy_and_motion": "O 88%; stretches Zn–O and Ta–O"}, {"frequency_cm-1": 411, "symmetry": "B3g", "allowed_in": "Raman", "gruneisen_parameter": 1.11, "slope_cm-1_per_GPa": 2.5, "kinetic_energy_and_motion": "O 87%; stretches Ta–O"}, {"frequency_cm-1": 415, "symmetry": "Ag", "allowed_in": "Raman", "gruneisen_parameter": 0.4, "slope_cm-1_per_GPa": 0.9, "kinetic_energy_and_motion": "O 98%"}, {"frequency_cm-1": 417, "symmetry": "Au", "allowed_in": "neither Raman nor infrared", "gruneisen_parameter": 0.61, "slope_cm-1_per_GPa": 1.4, "kinetic_energy_and_motion": "O 97%"}, {"frequency_cm-1": 439, "symmetry": "B2u", "allowed_in": "infrared", "gruneisen_parameter": 0.59, "slope_cm-1_per_GPa": 1.4, "kinetic_energy_and_motion": "O 99%"}, {"frequency_cm-1": 441, "symmetry": "B2g", "allowed_in": "Raman", "gruneisen_parameter": 0.62, "slope_cm-1_per_GPa": 1.5, "kinetic_energy_and_motion": "O 99%"}, {"frequency_cm-1": 450, "symmetry": "B2u", "allowed_in": "infrared", "gruneisen_parameter": 0.86, "slope_cm-1_per_GPa": 2.1, "kinetic_energy_and_motion": "O 98%"}, {"frequency_cm-1": 463, "symmetry": "B1u", "allowed_in": "infrared", "gruneisen_parameter": 1.3, "slope_cm-1_per_GPa": 3.3, "kinetic_energy_and_motion": "O 97%; stretches Ta–O"}, {"frequency_cm-1": 469, "symmetry": "Au", "allowed_in": "neither Raman nor infrared", "gruneisen_parameter": 1.97, "slope_cm-1_per_GPa": 5.1, "kinetic_energy_and_motion": "O 100%; stretches Zn–O"}, {"frequency_cm-1": 470, "symmetry": "B3g", "allowed_in": "Raman", "gruneisen_parameter": 1.18, "slope_cm-1_per_GPa": 3.1, "kinetic_energy_and_motion": "O 99%; stretches Ta–O"}, {"frequency_cm-1": 472, "symmetry": "Ag", "allowed_in": "Raman", "gruneisen_parameter": 1.87, "slope_cm-1_per_GPa": 4.9, "kinetic_energy_and_motion": "O 100%; stretches Zn–O"}, {"frequency_cm-1": 472, "symmetry": "B3u", "allowed_in": "infrared", "gruneisen_parameter": 1.23, "slope_cm-1_per_GPa": 3.2, "kinetic_energy_and_motion": "O 97%; stretches Ta–O"}, {"frequency_cm-1": 481, "symmetry": "B1g", "allowed_in": "Raman", "gruneisen_parameter": 1.16, "slope_cm-1_per_GPa": 3.1, "kinetic_energy_and_motion": "O 99%; stretches Ta–O"}, {"frequency_cm-1": 505, "symmetry": "B3u", "allowed_in": "infrared", "gruneisen_parameter": 1.56, "slope_cm-1_per_GPa": 4.3, "kinetic_energy_and_motion": "O 98%; stretches Ta–O"}, {"frequency_cm-1": 516, "symmetry": "B3g", "allowed_in": "Raman", "gruneisen_parameter": 1.53, "slope_cm-1_per_GPa": 4.4, "kinetic_energy_and_motion": "O 98%; stretches Ta–O"}, {"frequency_cm-1": 522, "symmetry": "B2g", "allowed_in": "Raman", "gruneisen_parameter": 1.14, "slope_cm-1_per_GPa": 3.3, "kinetic_energy_and_motion": "O 97%; stretches Ta–O"}, {"frequency_cm-1": 529, "symmetry": "B1u", "allowed_in": "infrared", "gruneisen_parameter": 1.17, "slope_cm-1_per_GPa": 3.4, "kinetic_energy_and_motion": "O 88%; stretches Ta–O and Zn–O"}, {"frequency_cm-1": 531, "symmetry": "B3u", "allowed_in": "infrared", "gruneisen_parameter": 1.21, "slope_cm-1_per_GPa": 3.5, "kinetic_energy_and_motion": "O 90%; stretches Ta–O and Zn–O"}, {"frequency_cm-1": 535, "symmetry": "Ag", "allowed_in": "Raman", "gruneisen_parameter": 1.03, "slope_cm-1_per_GPa": 3.1, "kinetic_energy_and_motion": "O 100%; stretches Ta–O"}, {"frequency_cm-1": 546, "symmetry": "B2g", "allowed_in": "Raman", "gruneisen_parameter": 1.27, "slope_cm-1_per_GPa": 3.8, "kinetic_energy_and_motion": "O 93%; stretches Ta–O"}, {"frequency_cm-1": 572, "symmetry": "B2u", "allowed_in": "infrared", "gruneisen_parameter": 1.25, "slope_cm-1_per_GPa": 4.0, "kinetic_energy_and_motion": "O 93%; stretches Ta–O"}, {"frequency_cm-1": 586, "symmetry": "B1u", "allowed_in": "infrared", "gruneisen_parameter": 1.4, "slope_cm-1_per_GPa": 4.5, "kinetic_energy_and_motion": "O 97%; stretches Ta–O"}, {"frequency_cm-1": 590, "symmetry": "B1g", "allowed_in": "Raman", "gruneisen_parameter": 1.45, "slope_cm-1_per_GPa": 4.7, "kinetic_energy_and_motion": "O 98%; stretches Ta–O"}, {"frequency_cm-1": 595, "symmetry": "Au", "allowed_in": "neither Raman nor infrared", "gruneisen_parameter": 1.47, "slope_cm-1_per_GPa": 4.8, "kinetic_energy_and_motion": "O 98%; stretches Ta–O"}, {"frequency_cm-1": 598, "symmetry": "B1g", "allowed_in": "Raman", "gruneisen_parameter": 1.62, "slope_cm-1_per_GPa": 5.4, "kinetic_energy_and_motion": "O 98%; stretches Ta–O"}, {"frequency_cm-1": 602, "symmetry": "B1u", "allowed_in": "infrared", "gruneisen_parameter": 1.64, "slope_cm-1_per_GPa": 5.5, "kinetic_energy_and_motion": "O 99%; stretches Ta–O"}, {"frequency_cm-1": 605, "symmetry": "Ag", "allowed_in": "Raman", "gruneisen_parameter": 1.43, "slope_cm-1_per_GPa": 4.8, "kinetic_energy_and_motion": "O 99%; stretches Ta–O"}, {"frequency_cm-1": 621, "symmetry": "B2u", "allowed_in": "infrared", "gruneisen_parameter": 1.28, "slope_cm-1_per_GPa": 4.4, "kinetic_energy_and_motion": "O 97%; stretches Ta–O and Zn–O"}, {"frequency_cm-1": 623, "symmetry": "Au", "allowed_in": "neither Raman nor infrared", "gruneisen_parameter": 1.37, "slope_cm-1_per_GPa": 4.7, "kinetic_energy_and_motion": "O 97%; stretches Ta–O"}, {"frequency_cm-1": 632, "symmetry": "B3g", "allowed_in": "Raman", "gruneisen_parameter": 1.53, "slope_cm-1_per_GPa": 5.3, "kinetic_energy_and_motion": "O 97%; stretches Ta–O"}, {"frequency_cm-1": 633, "symmetry": "B3u", "allowed_in": "infrared", "gruneisen_parameter": 1.53, "slope_cm-1_per_GPa": 5.3, "kinetic_energy_and_motion": "O 97%; stretches Ta–O"}, {"frequency_cm-1": 678, "symmetry": "B1g", "allowed_in": "Raman", "gruneisen_parameter": 0.89, "slope_cm-1_per_GPa": 3.3, "kinetic_energy_and_motion": "O 98%; stretches Zn–O and Ta–O"}, {"frequency_cm-1": 678, "symmetry": "B3g", "allowed_in": "Raman", "gruneisen_parameter": 0.89, "slope_cm-1_per_GPa": 3.3, "kinetic_energy_and_motion": "O 97%; stretches Zn–O and Ta–O"}, {"frequency_cm-1": 712, "symmetry": "B2g", "allowed_in": "Raman", "gruneisen_parameter": 0.84, "slope_cm-1_per_GPa": 3.3, "kinetic_energy_and_motion": "O 97%; stretches Ta–O"}, {"frequency_cm-1": 714, "symmetry": "Ag", "allowed_in": "Raman", "gruneisen_parameter": 0.85, "slope_cm-1_per_GPa": 3.4, "kinetic_energy_and_motion": "O 98%; stretches Ta–O"}, {"frequency_cm-1": 730, "symmetry": "Au", "allowed_in": "neither Raman nor infrared", "gruneisen_parameter": 0.79, "slope_cm-1_per_GPa": 3.2, "kinetic_energy_and_motion": "O 94%; stretches Ta–O"}, {"frequency_cm-1": 777, "symmetry": "B2u", "allowed_in": "infrared", "gruneisen_parameter": 0.68, "slope_cm-1_per_GPa": 2.9, "kinetic_energy_and_motion": "O 99%; stretches Ta–O"}, {"frequency_cm-1": 807, "symmetry": "B2g", "allowed_in": "Raman", "gruneisen_parameter": 0.78, "slope_cm-1_per_GPa": 3.5, "kinetic_energy_and_motion": "O 96%; stretches Ta–O"}, {"frequency_cm-1": 820, "symmetry": "Ag", "allowed_in": "Raman", "gruneisen_parameter": 0.89, "slope_cm-1_per_GPa": 4.0, "kinetic_energy_and_motion": "O 98%; stretches Ta–O"}, {"frequency_cm-1": 823, "symmetry": "Au", "allowed_in": "neither Raman nor infrared", "gruneisen_parameter": 0.86, "slope_cm-1_per_GPa": 3.9, "kinetic_energy_and_motion": "O 98%; stretches Ta–O"}, {"frequency_cm-1": 890, "symmetry": "B2g", "allowed_in": "Raman", "gruneisen_parameter": 0.56, "slope_cm-1_per_GPa": 2.8, "kinetic_energy_and_motion": "O 99%; stretches Ta–O"}, {"frequency_cm-1": 890, "symmetry": "B2u", "allowed_in": "infrared", "gruneisen_parameter": 0.58, "slope_cm-1_per_GPa": 2.8, "kinetic_energy_and_motion": "O 99%; stretches Ta–O"}], "bulk_modulus_GPa": 181, "percent_change_of_axes_for_1_percent_of_volume": {"a": 0.35, "b": 0.42, "c": 0.23}}, "structure": {"cell": {"a": 4.707, "b": 17.119, "c": 5.059}, "sites": [["Zn", "4c", 0, 0.1022, 0.25], ["Ta", "4c", 0, 0.444, 0.25], ["Ta", "4c", 0, 0.7802, 0.25], ["O", "8d", 0.2187, 0.4646, 0.5719], ["O", "8d", 0.2299, 0.1286, 0.5987], ["O", "8d", 0.239, 0.2106, 0.0738]], "relaxed_in": "r²SCAN", "starting_structure": "a measured one from the Crystallography Open Database"}, "ground_state": {"method": "r²SCAN", "program": "dft", "energy_above_hull_meV_per_atom": 0, "magnetic_order": "none"}, "notes_on_the_results": {"notes": ["A separate calculation of its harmonic spectrum, by frozen waves, found no imaginary mode at its own wavevectors."]}, "run_times": {"this_property": ["r²SCAN relaxation in a fixed cell, 8 runs (36 atoms, 112 k-points): from 21 s (1 step) to 65 s (6 steps) on 16 vCPUs (AMD EPYC), summing to 5.8 min.", "r²SCAN DFPT Γ-point phonons with their ground state, 3 runs (36 atoms, 24 k-points): 91 s to 1.7 min each on 16 vCPUs (AMD EPYC), summing to 4.8 min.", "Together these used 2.8 vCPU-hours."]}}